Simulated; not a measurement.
{"formula": "Cs2V5O13", "space_group": "I4mm", "property": "lattice thermal conductivity", "of": {"temperature_K": 600}, "method": {"name": "the phonons' Boltzmann equation by relaxation times, with three-phonon and isotope scattering but none by spins, and wave-like tunnelling between branches, on forces from r²SCAN+U", "program": "The DFT code and phono3py 4.13, with our own scripts for the force constants", "known_error": "In our tests near 300 K, some in PBEsol, crystals that were too anharmonic for this method or had imaginary modes came out at 0.3 to 4 times the measured value."}, "notes": ["The crystal is taken as perfectly ordered, and any mixing of its elements on one kind of site, as in a solid solution, would usually lower the conductivity, and greatly if their masses differ widely.", "An element's sites are numbered in the order in which the structure lists them.", "Wavevectors q are in the reciprocal axes of the conventional cell.", "The remaining notes are on the crystal's structure and ground state.", "r²SCAN+U can choose the wrong magnetic order, or give one to a crystal that really has none.", "A U can give moments to a compound with one d electron that really has none, as it does the metal SrVO₃, and VO₂, whose ions really pair."], "caution": "Some of these results are doubtful; see the notes after them.", "values": {"conductivity_W_per_m_K": null}, "structure": {"cell": {"a": 7.812, "c": 11.732}, "sites": [["Cs", "4b", 0, 0.5, 0], ["V", "2a", 0, 0, 0.1046], ["V", "8c", 0.2228, 0.2228, 0.7512], ["O", "2a", 0, 0, 0.9687], ["O", "8c", 0.17, 0.17, 0.1477], ["O", "8c", 0.2147, 0.2147, 0.3745], ["O", "8d", 0.2666, 0, 0.7333]], "relaxed_in": "r²SCAN+U (U = 1 eV on V)", "starting_structure": "a calculated one from the Materials Project"}, "ground_state": {"method": "r²SCAN+U", "program": "dft", "energy_above_hull_meV_per_atom": 0, "magnetic_order": "antiferromagnetic"}, "notes_on_the_results": {"notes": ["The conductivity isn't settled, since the fitted force constants give imaginary phonons, among them one of 13i cm⁻¹ at q = (1/2, 1/2, 0) (in the Brillouin zone of I4mm), moving the atoms mostly perpendicular to c, with 66% of its kinetic energy on O (47% on O4 and 19% on O3) and 32% on Cs, so the crystal may be unstable at 0 K in this method, though the error from the fit or the k-points can be as large in a soft mode.", "With the imaginary modes simply left out, phono3py gives 1.0 W/(m K) at 600 K, as a mean over directions, with principal values from 0.77 to 1.2. That is by relaxation times and tunnelling, and without four-phonon scattering. It may be far off, and counts as no value. In our test in DFT, five real crystals with modes of up to 110i cm⁻¹ came out at 0.3 to 1.9 times their measured conductivities.", "The forces are those of the antiferromagnetic state that was calculated, at 0 K. Its spins or orbitals then have less symmetry than the crystal, so the fit averages the force constants over their domains, and misses the harmonic forces by 0.3%. Heat that the spins carry is left out, and so is their scattering of phonons. That scattering would lower the lattice's part, above all where the spins are disordered. In our test at 300 K, MnF₂, MnO and MnTe, and NiO and Fe₂O₃ with a U, came out at 0.7 to 1.4 times their measured conductivities, but Cr₂O₃ at 3.4 times.", "In its harmonic spectrum, by frozen waves, a mode at Γ or on the zone's boundary is too soft, beside the calculation's noise, to be sure of its frequency or that it's real."]}, "run_times": {"this_property": ["Drawing of randomly displaced supercells: 3 s on 4 vCPUs (AMD EPYC).", "r²SCAN+U single point, 40 runs (spin-polarised): from 59 s (120 atoms, 4 k-points) to 6.9 min (200 atoms, 2×2×2 k-mesh) on 16 vCPUs (AMD EPYC), summing to 83 min.", "PBEsol+U single point (40 atoms, 16 k-points, spin-polarised): 51 s on 4 vCPUs (Intel Xeon 6975P-C).", "PBEsol+U single point, 2 runs (40 atoms, spin-polarised): 3 s (16 k-points) and 4 s (72 k-points) on one H100 GPU.", "PBEsol+U search for the lowest filling of the orbitals (40 atoms, 4 k-points, spin-polarised, light settings): 22 s on 4 vCPUs (Intel Xeon 6975P-C).", "PBEsol+U relaxation (40 atoms, 16 k-points, spin-polarised, 6 steps): 17 s on 16 vCPUs (AMD EPYC).", "PBEsol+U single point with band energies (40 atoms, 72 k-points, bands at 42 k-points, spin-polarised): 5 s on one H100 GPU.", "PBEsol+U single point with band energies (40 atoms, 72 k-points, bands at 38 k-points, spin-polarised): 1.9 min on 16 vCPUs (AMD EPYC).", "PBEsol+U DFPT permittivity and Born charges with their ground state (40 atoms, 32 k-points, further k-points of its own for the field's response, spin-polarised): 1.7 min on 16 vCPUs (AMD EPYC).", "phono3py, harmonic phonons, after a fit of force constants to given forces (20 atoms, 490 q-points): 70 s on 16 vCPUs (AMD EPYC).", "phono3py, phonon Boltzmann transport by relaxation times with three-phonon scattering, after a fit of force constants to given forces (20 atoms, 490 q-points): 3.5 min on 16 vCPUs (AMD EPYC).", "Together these used 25 vCPU-hours and 13 s of an H100."]}}